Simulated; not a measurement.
{"series": "Metals at charge +1 in amorphous GeS₂", "what_changes": "the metal", "about": "These values are gathered from the members' own records, and the series may have further members that aren't given here. A pair of members is compared in the methods that have both. The methods disagree on it if two put it in opposite orders, each by more than any stated margin, and it's otherwise too close to tell if one is within that margin. Signs are counted likewise. A percentage is null where the mean size is within the margin. Agreement between methods doesn't show that they're right.", "quantities": [{"quantity": "the barrier to moving 10 Å from the lowest site, in eV", "methods_and_checks": ["Plane-wave PAW DFT, at Γ, as means over one to four periodic amorphous cells. The cells were quenched by a learned potential, or built by bond switching with an assumed chemistry and annealed by one, and then relaxed by DFT. r²SCAN found the structures. The other methods are single points at its lowest sites and its one or two highest tops, and may themselves prefer others. DD-PBE0 is PBE0 with 1/ε∞ of exact exchange. The guest is one added atom, and a charge is the whole cell's. The barriers missed their check, as singly charged ions' barriers in SiO₂ and As₂Se₃ were about a quarter too low, and most other films and charges are unchecked. Cells scatter by about 20%, and barriers over 2.8 eV are usually too high, as lower chains are missed."], "members": [{"member": "Li", "note": "r²SCAN's cells give 0.44 and 0.31. Some have doubts on their state or path.", "r²SCAN": 0.38, "r²SCAN+rVV10": 0.37, "PBEsol": 0.34, "HSE06": 0.4, "DD-PBE0": 0.39}, {"member": "Na", "note": "r²SCAN's cells give 0.57 and 0.21. Some have doubts on their state or path.", "r²SCAN": 0.39, "r²SCAN+rVV10": 0.39, "PBEsol": 0.39, "HSE06": 0.38, "DD-PBE0": 0.38}, {"member": "Al", "note": "Some have doubts on their state or path.", "r²SCAN": 2.75, "r²SCAN+rVV10": 2.75, "PBEsol": 2.52, "HSE06": 2.85, "DD-PBE0": 2.84}, {"member": "K", "note": "r²SCAN's cells give 0.76 and 0.49. Some have doubts on their state or path.", "r²SCAN": 0.63, "r²SCAN+rVV10": 0.62, "PBEsol": 0.5, "HSE06": 0.61, "DD-PBE0": 0.61}, {"member": "Cu", "note": "r²SCAN's cells give 0.77 and 0.72. Some have doubts on their state or path.", "r²SCAN": 0.74, "r²SCAN+rVV10": 0.74, "PBEsol": 0.81, "HSE06": 0.73, "DD-PBE0": 0.74}, {"member": "Y", "note": "Some have doubts on their state or path.", "r²SCAN": 2.07, "r²SCAN+rVV10": 2.03, "PBEsol": 1.96, "HSE06": 2.15, "DD-PBE0": 2.15}, {"member": "Mo", "note": "Some have doubts on their state or path.", "r²SCAN": 2.62, "PBEsol": 2.56, "HSE06": 2.71, "DD-PBE0": 2.72}, {"member": "Rh", "note": "Some have doubts on their state or path.", "r²SCAN": 2.31, "r²SCAN+rVV10": 2.32, "PBEsol": 2.07, "HSE06": 2.29, "DD-PBE0": 2.29}, {"member": "Cs", "note": "r²SCAN's cells give 0.80 and 0.95. Some have doubts on their state or path.", "r²SCAN": 0.88, "r²SCAN+rVV10": 0.86, "HSE06": 0.83, "DD-PBE0": 0.83}, {"member": "Ta", "note": "Some have doubts on their state or path.", "r²SCAN": 3.65, "r²SCAN+rVV10": 3.63, "PBEsol": 3.34, "HSE06": 3.93, "DD-PBE0": 3.94}, {"member": "W", "note": "Some have doubts on their state or path.", "r²SCAN": 4.0, "r²SCAN+rVV10": 3.94, "PBEsol": 3.83, "HSE06": 4.24, "DD-PBE0": 4.26}, {"member": "Ir", "note": "Some have doubts on their state or path.", "r²SCAN": 2.9, "r²SCAN+rVV10": 2.87, "PBEsol": 2.93, "HSE06": 3.09, "DD-PBE0": 3.07}]}]}